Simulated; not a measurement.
{"formula": "RbSbF6", "space_group": "R-3", "property": "electronic permittivity and Born charges", "method": {"name": "HSE06 perturbation theory, with the ions held, on the structure from r²SCAN", "program": "dft", "known_error": "In our tests of HSE06 on 19 crystals without moments, the electronic permittivity was typically 2% from the measured one, and at worst 35% too low."}, "notes": ["The indices and the reflectance, at normal incidence, hold well below the gap and above the vibrations, and the polarisability is by Clausius and Mossotti's relation. A single permittivity is a mean over directions, and the single index and the reflectance follow from the mean electronic permittivity. The principal indices are listed lowest first, and the birefringence is their spread.", "Tensors have x along a and y in the plane of a and b, and a Born tensor is that of the atom at its site's listed position, with a row for each direction of the field.", "The structure's stability wasn't tested in HSE06.", "The values leave out spin–orbit coupling.", "The remaining notes are on the crystal's structure and ground state.", "The gap of a halide in r²SCAN is typically 25 to 35% too narrow, by our tests."], "values": {"electronic_permittivity": 1.98, "refractive_index": 1.41, "principal_refractive_indices": [1.402, 1.402, 1.413], "birefringence": 0.011, "reflectance_below_the_gap": 0.028, "electronic_polarisability_Å3_per_formula_unit": 7.55, "electronic_permittivity_tensor": [[1.96, 0, 0], [0, 1.96, 0], [0, 0, 2.0]], "born_charges_e": [{"site": "Rb", "mean": 1.27, "tensor": [[1.29, -0.03, 0], [0.03, 1.29, 0], [0, 0, 1.24]]}, {"site": "Sb", "mean": 4.04, "tensor": [[3.98, 0.06, 0], [-0.06, 3.98, 0], [0, 0, 4.16]]}, {"site": "F", "mean": -0.88, "tensor": [[-0.67, 0.09, 0.08], [0.1, -1.08, -0.26], [0.06, -0.26, -0.9]]}]}, "structure": {"cell": {"a": 7.616, "c": 7.703}, "sites": [["Rb", "3a", 0, 0, 0], ["Sb", "3b", 0, 0, 0.5], ["F", "18f", 0.0585, 0.2236, 0.6454]], "relaxed_in": "r²SCAN", "starting_structure": "a calculated one from the Materials Project"}, "ground_state": {"method": "r²SCAN", "program": "dft", "energy_above_hull_meV_per_atom": 0, "magnetic_order": "none"}, "run_times": {"this_property": ["HSE06 single point (8 atoms, 3×3×3 k-mesh): 4 s on 16 vCPUs (AMD EPYC).", "HSE06 DFPT permittivity and Born charges with their ground state (8 atoms, 3×3×3 k-mesh, further k-points of its own for the field's response): 13 s on 16 vCPUs (AMD EPYC).", "Together these used 4.5 vCPU-minutes."]}}